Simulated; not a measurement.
{"formula": "U3Ir3Sb4", "space_group": "I-43d", "property": "pair of antisites", "of": {"defect": "Sb and U on each other's sites", "charge": 0}, "method": {"name": "r²SCAN supercell, relaxed in a fixed cell", "program": "dft", "known_error": "It wasn't checked against measurement; in our tests larger cells changed it by up to 0.52 eV, and may change it by more where the two atoms aren't neighbours or leave their sites."}, "notes": ["Two nearby atoms of unlike elements, from among Ir, Sb and U, were exchanged in a ferrimagnetic supercell of 60 atoms that repeats every 9.7 Å, and all atoms were relaxed in the fixed cell.", "The values leave out spin–orbit coupling.", "The remaining notes are on the crystal's structure and ground state.", "A partly filled 5f shell has several states in r²SCAN, and a calculation can end in one that is up to 0.1 eV per atom above the lowest, with another gap and another ranking of the magnetic orders. In our tests, r²SCAN's volumes for metals with moments on uranium ran from 4% too small to 7% too large.", "DFT can miss strong correlation in the 5f bands of uranium, so the real states at the Fermi level may be quite different.", "r²SCAN can give a metal moments that are too large, or that the real one lacks, and can choose the wrong order."], "caution": "Some of these results are doubtful; see the notes after them.", "values": {"energy_to_exchange_two_nearby_atoms_eV": 1.93}, "structure": {"cell": {"a": 9.683}, "sites": [["U", "12a", 0.375, 0, 0.25], ["Ir", "12b", 0.875, 0, 0.25], ["Sb", "16c", 0.0835, 0.0835, 0.0835]], "relaxed_in": "r²SCAN", "starting_structure": "a calculated one from the Materials Project"}, "ground_state": {"method": "r²SCAN", "program": "dft", "energy_above_hull_meV_per_atom": 0, "magnetic_order": "ferrimagnetic", "kind_of_order_is_decided_in_this_method": false}, "notes_on_the_results": {"notes": ["Another defect let the crystal relax to a form that is 4 meV per atom lower, so the crystal may be unstable, though in a metal so small a gain may come from the sampling of k-points.", "The cheapest pair that stays exchanged is Sb–U (3.38 Å), whose exchange takes 1.93 eV.", "The mean distance to the atoms that were nearest to each site goes from 2.71 to 2.82 Å with U on Sb's site (3 Ir) and from 2.96 to 2.75 Å with Sb on U's site (4 Ir). The only distance that shortens by 0.4 Å or more, to under 3.6 Å, is Ir–U, from 4.34 to 3.55 Å. One U atom moves by 0.6 Å.", "The exchanged atoms' moments: U +2.0 μB, against +2.1 on its own site. Each is counted in a sphere whose size follows the atom's shortest bond, so part of a change can come from that. It changes the crystal's net moment by −0.68 μB.", "The final run's finer k-points raised the swap's energy by 0.23 eV, which is included. The swap is set against the supercell relaxed without it, which lies 0.02 eV under the undistorted crystal. A learned potential (PET-OMat) gave DFT its first guesses, and found no other low minimum by pushing the atoms around this pair, leaving aside any in which it goes back. Also relaxed: another Sb–U (3.38 Å), at the same energy; Sb–U (3.33 Å), 0.10 eV higher; Sb–U (3.32 Å), 0.10 eV higher; Sb–U (3.34 Å), 0.11 eV higher; another Sb–U (3.34 Å), 0.11 eV higher; a third Sb–U (3.34 Å), 0.14 eV higher; a fourth Sb–U (3.34 Å), 0.14 eV higher; Sb–U (3.37 Å), 0.26 eV higher; another Sb–U (3.37 Å), 0.27 eV higher; Sb–U (3.35 Å), 0.30 eV higher; another Sb–U (3.35 Å), 0.31 eV higher; Ir–Sb (2.71 Å), 0.84 eV higher; and 10 more. Part of that comparison is only on the relaxation's coarser k-points. Ir–U (2.97 Å), another Ir–U (2.97 Å), Ir–U (2.95 Å), Ir–Sb (2.70 Å), another Ir–Sb (2.70 Å), another Ir–Sb (2.71 Å), Ir–U (2.98 Å), another Ir–U (2.98 Å) and another Ir–U (2.95 Å) don't count, since on relaxing one of the two atoms goes back to its own site. Further pairs were relaxed only with that potential, which puts a third Ir–Sb (2.71 Å), a fourth Ir–Sb (2.71 Å), Ir–U (5.38 Å) and 9 more higher, though it can misrank them.", "The remaining notes are on the crystal's structure and ground state.", "The ground state's moments on uranium are the spins alone, without the orbital moments that spin–orbit coupling brings. The real moments on uranium, and their order, may be quite different, and in many such metals they vanish.", "The magnetic order is undecided, since the lowest states are too close to rank with confidence.", "A distortion to a lower symmetry strains the crystal by up to 0.4% and shifts atoms by up to 0.04 Å, which is averaged out in the structure that is given.", "Spin–orbit coupling takes the ground state's density of states at the Fermi level from 0.85 to 0.62 per eV per atom. So large a change may come from a sharp peak, and is then unreliable."]}, "run_times": {"this_property": ["The learned potential PET-OMat, relaxations of a supercell with an antisite pair, 2 runs (60 atoms): 61 s (10 defect positions) and 83 s (34 defect positions) on 16 vCPUs.", "r²SCAN relaxation in a fixed cell, 39 runs (60 atoms, 15 k-points, spin-polarised): from 5.7 min (5 steps) to 2.0 h (62 steps) on 16 vCPUs, summing to 22 h.", "r²SCAN single point, 65 runs (spin-polarised): from 5.1 min to 19 min (both of those: 60 atoms, 15 k-points) on 16 vCPUs, summing to 10 h.", "r²SCAN single point (20 atoms, 45 k-points, spin-polarised): 1.7 min on 4 vCPUs (AMD EPYC).", "r²SCAN single point, 14 runs (60 atoms, 120 k-points, spin-polarised): 19 to 50 min each on 32 vCPUs, summing to 7.7 h.", "r²SCAN relaxation in a fixed cell, unconverged, 3 runs (60 atoms, 15 k-points, spin-polarised): from 84 min (60 steps) to 2.0 h (62 steps) on 16 vCPUs (AMD EPYC), summing to 5.0 h.", "Together these used 842 vCPU-hours.", "Its runs, timed or not, include those on the perfect crystal."]}}